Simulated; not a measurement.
{"formula": "CuVS2", "space_group": "R3m", "property": "band gap and magnetic moments under pressure", "method": {"name": "r²SCAN, from cells of slightly less and more volume with the shape and atoms relaxed, at 0 K", "program": "dft", "known_error": "In our tests of r²SCAN on nine mostly stiff crystals without moments, the gap's dE/d ln V was on average 1.0 eV from the measured one and its dE/dP 7 meV per GPa, though a soft crystal's error per GPa can be many times that, and those tests say nothing of a magnet's slopes."}, "notes": ["The remaining notes are on the crystal's structure and ground state.", "r²SCAN can choose the wrong magnetic order, or give one to a crystal that really has none."], "caution": "Some of these results are doubtful; see the notes after them.", "values": {"gap_slope_with_pressure_meV_per_GPa": 4.5, "gap_slope_with_log_volume_eV": -0.39, "least_direct_gap_slope_with_log_volume_eV": 0.32, "log_moment_slope_with_log_volume": 3.47, "hydrostatic_bulk_modulus_GPa": 87.5}, "structure": {"cell": {"a": 3.32, "c": 19.346}, "sites": [["Cu", "3a", 0, 0, 0], ["V", "3a", 0, 0, 0.1469], ["S", "3a", 0, 0, 0.7358], ["S", "3a", 0, 0, 0.887]], "relaxed_in": "r²SCAN", "starting_structure": "a calculated one from the Alexandria database"}, "ground_state": {"method": "r²SCAN", "program": "dft", "energy_above_hull_meV_per_atom": 104, "band_gap_eV": 0.41, "magnetic_order": "antiferromagnetic"}, "notes_on_the_results": {"notes": ["With 2% less and more volume (steps of 0.02 in ln V), and the shape and atoms relaxed, in the same magnetic order, the pressure changes by +1.82 and −1.69 GPa, which is a bulk modulus of 87.5 GPa. Each 1% of volume changes a by 0.44% and c by 0.13%.", "The r²SCAN gap changes by +7 meV when squeezed and by −8 meV when stretched, so dE/d ln V is −0.39 eV and dE/dP is 4.5 meV per GPa.", "The least direct gap changes by −7 meV when squeezed and by +5 meV when stretched, so its dE/d ln V is 0.32 eV and its dE/dP is −3.7 meV per GPa.", "The integral of the spin density's size, which is 0.40 μB per atom, changes by −7.32% when squeezed and by +6.54% when stretched, so d ln m/d ln V is 3.47.", "A slope of under 1 eV in the volume is within the method's error, so even its sign is unsure.", "The remaining notes are on the crystal's structure and ground state.", "A non-collinear magnetic order, of which none was calculated, is likely to be lower.", "Without a U, the gap in r²SCAN of a compound with moments on an open d shell can be several times too narrow."]}, "run_times": {"this_property": ["r²SCAN relaxation in a fixed cell, 7 runs (16 atoms, 168 k-points, spin-polarised): from 26 s (2 steps) to 40 s (4 steps) on 16 vCPUs (AMD EPYC), summing to 4.0 min.", "r²SCAN single point with band energies, 3 runs (16 atoms, 168 k-points, spin-polarised): from 23 s (bands at 57 k-points) to 29 s (bands at 62 k-points) on 16 vCPUs (AMD EPYC), summing to 76 s.", "Together these used 84 vCPU-minutes."]}}